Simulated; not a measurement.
{"step": "CH3CH2CH3* → CH3CH2CH2* + H*", "face": "CoSi₂(110)", "about": "Part of a network of reactions for the thermal atomic layer deposition of CoSi2 on itself. The slab was cut from the crystal at rev-vdW-DF2's lattice (a = 5.349 Å), and is 7.6 Å thick, with its lowest 60% of atoms held and Co and Si outermost. In rev-vdW-DF2 its surface energy is 16% above that of the lowest face that was tried, (111), at chemical potentials midway between those of the film's equilibria with its two neighbouring solids. In rev-vdW-DF2's tests of this slab with Cl, CO and an adatom, a finer k-mesh than the energies' moved an energy of adsorption by up to 0.03 eV (1.8%), a wider cell (where the site was the same) by 0.02 eV (1.3%), and more held layers by 0.03 eV (1.8%), where the percentages are of those energies' mean size.", "method": "Plane-wave PAW DFT in our DFT code. rev-vdW-DF2 made the structures and vibrations, from starts that learned potentials proposed, and r²SCAN+rVV10, optB88-vdW and RPBE are single points on those structures. optB88-vdW is close kin to rev-vdW-DF2, so their agreement shows little, and RPBE has no dispersion, so it binds large fragments too weakly. A star marks what is adsorbed. Each fragment is alone in its cell on a clean face, where a film that grows is crowded and rough. Energies are electronic, with no zero-point energy unless they say so. The slab is Co30Si60, with its lowest 54 atoms held, in a cell of 1.21 nm² by 25 Å, with a dipole correction. Its k-mesh is 2×2 shifted for structures and 3×3 shifted for energies, which are extrapolated from a Gaussian smearing of 0.2 eV. Each energy had a search for lower electronic states. rev-vdW-DF2's also tested for a magnet, and the other methods have spin only where it found one. Wavenumbers are with the slab held still, so by the reduced mass the stretch of a bond to one of its atoms is too low, by up to about half where that atom is much the lighter. Reactants and products are each at their lowest found, and apart, from runs that aren't among those timed here. Free molecules and solids were relaxed in rev-vdW-DF2 too, in cells and meshes of their own, and each method has one cutoff for them and the slab. Atoms count as bonded within 1.22 times the sum of their covalent radii plus 0.1 Å, and hollows of different stacking aren't told apart.", "search": "The learned potential PET-MAD began 18 scans and 40 guesses with the bonds half made, and refined the lowest, which it also tried at 24 other places. Another learned potential climbed from 32 copies of the lowest tops. DFT tried 3 of the lowest paths, and a lower one may exist. Moves between sites and conformers are taken to be faster than the step. One calculator jumped between all these structures, which is the likely cause of any warning on its trajectory's energy.", "known_errors": ["Against 15 barriers of small molecules on Ru, Rh, Ir and NiAl, derived from measurements (three are those of functionals that match molecular beams, one of them RPBE), the mean absolute error was 0.41 eV (46% of the mean size) in rev-vdW-DF2, 0.50 (55%) in r²SCAN+rVV10, 0.35 (39%) in optB88-vdW and 0.16 (18%) in RPBE. On average rev-vdW-DF2 put the 7 from the gas 0.56 eV (77%) too low, the 5 splittings on the surface 0.29 eV (31%) too low and the 3 recombinations 0.28 eV (22%) too high. In rev-vdW-DF2, 29 differences between them of over 0.2 eV (0.87 on average) were 58% off, and 86% had the right sign. So rev-vdW-DF2 missed our pass mark (0.2 eV and 25%, with differences under 50% off and 85% right in sign). RPBE met it. Trends between faces are barely tested. No measured case had a halogen, a precursor or a large ligand, or was on Mo or a silicide.", "A random 162 steps were searched again on PET-MAD alone, about three times as hard and from another seed. In rev-vdW-DF2 its top was over 0.1 eV lower (about 14% of a typical barrier) in 24, and that much higher in 11. Only 10 of the lower ones were converged saddles that lead to the products, and those were at most 0.5 eV lower.", "As a test of the program alone, VASP made r²SCAN+rVV10 single points on the same structures for 1099 steps of smaller fragments without spin. Its barriers differed from our DFT code's by a mean 0.004 eV (0.6% of their mean size), and by at most 0.03."], "outcome": "The top is a saddle that was converged on DFT's forces, with a negative curvature along its mode. DFT relaxations from its two sides gave the structures before and after it. Those could stop at 0.05 eV/Å, so either may be a shelf and no true minimum.", "top_above_the_reactants_eV": {"rev-vdW-DF2": 0.99, "r²SCAN+rVV10": 1.0, "optB88-vdW": 1.05, "RPBE": 1.19, "range": "0.20 eV, 19% of their mean size (0.06 eV without RPBE)"}, "top_above_the_free_molecule_eV": {"rev-vdW-DF2": 0.61, "r²SCAN+rVV10": 0.58, "optB88-vdW": 0.6, "RPBE": 1.34, "range": "0.76 eV, 97% of their mean size (0.03 eV without RPBE)", "signs": "agree"}, "reaction_energy_eV": {"rev-vdW-DF2": 0.08, "r²SCAN+rVV10": -0.08, "optB88-vdW": 0.1, "RPBE": 0.39, "range": "0.47 eV, 289% of their mean size (0.18 eV without RPBE)", "signs": "differ"}, "rates": {"about": "By transition-state theory, at kT/h over the highest in free energy of the top and the two sides, with no tunnelling, diffusion or count of equivalent paths. Where two fragments meet, a constant is per site, and is to be multiplied by both coverages. The adsorbate's atoms vibrate harmonically on a rigid slab, with imaginary modes and those under 50 cm⁻¹ raised to that, which understates the entropy of what is loosely bound.", "°C": [200, 300, 400], "forward": {"rev-vdW-DF2_zero_point_change_to_the_top_eV": -0.11, "rev-vdW-DF2_prefactor_over_the_top_at_300_°C_per_s": "6.2e+11", "log10_rate_constant_per_s": {"rev-vdW-DF2": [2.5, 4.1, 5.3], "r²SCAN+rVV10": [2.3, 4.0, 5.2], "optB88-vdW": [1.8, 3.5, 4.8], "RPBE": [0.3, 2.3, 3.7], "range": [2.2, 1.8, 1.6], "range_without_RPBE": [0.7, 0.6, 0.5]}}, "backward": {"rev-vdW-DF2_zero_point_change_to_the_top_eV": -0.02, "rev-vdW-DF2_prefactor_over_the_top_at_300_°C_per_s": "3.3e+13", "log10_rate_constant_per_s": {"rev-vdW-DF2": [4.0, 5.7, 6.9], "r²SCAN+rVV10": [2.1, 4.2, 5.6], "optB88-vdW": [3.5, 5.3, 6.6], "RPBE": [5.1, 6.6, 7.7], "range": [3.0, 2.4, 2.1], "range_without_RPBE": [1.9, 1.5, 1.3]}}, "from_the_gas": {"about": "Of an ideal gas that is trapped at every collision, and then either leaves or takes this step, on 15 sites a nm².", "collisions_per_site_and_s_at_10_Pa": [12000.0, 11000.0, 10000.0], "log10_chance_per_collision": {"rev-vdW-DF2": [-9.1, -8.1, -7.3], "r²SCAN+rVV10": [-8.8, -7.8, -7.0], "optB88-vdW": [-9.1, -8.0, -7.2], "RPBE": [-17.0, -14.5, -12.8], "range": [8.2, 6.7, 5.8], "range_without_RPBE": [0.3, 0.3, 0.3]}}}, "in_rev-vdW-DF2": {"apart": {"CH3CH2CH3*": "no bond to the slab", "CH3CH2CH2*": "C to 1 Si", "H*": "H to 1 Co and 1 Si"}, "along_the_path": {"before": {"eV_against_the_top_on_the_structures_mesh": -0.94, "parting_C8–H11_Å": 1.12, "bonded": "no bond to the slab"}, "top": {"eV_against_the_top_on_the_structures_mesh": 0.0, "parting_C8–H11_Å": 1.7, "bonded": "C to 1 Co; H to 1 Co"}, "after": {"eV_against_the_top_on_the_structures_mesh": -0.21, "parting_C8–H11_Å": 2.45, "bonded": "C to 1 Co; H to 1 Co and 1 Si"}}, "at_the_top": {"bonds_to_the_slab_Å": {"C8–Co(s)": [2.17], "H11–Co(s)": [1.53]}, "own_bonds_Å": {"C1–C5": 1.52, "C5–C8": 1.52}, "bader_charge_e": -0.25, "bader_charges_e": {"C1": 0.02, "C5": 0.06, "C8": -0.16}, "work_function_eV": {"clean": 5.09, "with_it": 4.77}, "d_band_centre_of_the_bonded_atoms_when_clean_eV": -1.17, "largest_move_of_a_slab_atom_Å": 0.21, "wavenumbers_cm-1": "796i 47 65 108 141 184 252 357 386 561 720 776 865 959 998 1048 1119 1170 1243 1312 1362 1412 1415 1441 1445 1812 2886 2925 2927 2950 2985 3007 3016", "structure_Å": "C1 0.00 0.00 3.43; H2 -0.32 0.97 3.85; H3 0.52 0.21 2.48; H4 0.74 -0.44 4.11; C5 -1.19 -0.93 3.22; H6 -0.86 -1.90 2.81; H7 -1.64 -1.16 4.21; C8 -2.30 -0.35 2.36; H9 -2.61 0.65 2.72; H10 -3.19 -0.99 2.36; H11 -1.32 0.50 1.26; Co(s) -2.04 -0.36 0.21"}}, "notes": ["In RPBE the reactant lies above the free molecule at this structure, so that method's rates here mean little.", "No barrier was sought between the gas and its adsorbed state."], "run_times": ["a search for a fragment's poses with the learned potential PET-MAD (101 atoms): 701 s on 16 vCPUs (Intel Xeon).", "a search for a step's saddles with the learned potential PET-MAD (101 atoms): 1,895 s on 16 vCPUs (AMD EPYC).", "rev-vdW-DF2 search for a saddle and its ends in our DFT code, with the learned potential PET-MAD choosing the steps (101 atoms): 1,088 s on 16 vCPUs (AMD EPYC).", "rev-vdW-DF2 relaxation of a slab in our DFT code (90 atoms): 25 s on 16 vCPUs (AMD EPYC).", "rev-vdW-DF2 single point on a slab in our DFT code, with a search for lower electronic states, 3 runs (90 to 101 atoms): 59 to 470 s each on 16 vCPUs (AMD EPYC, Intel Xeon).", "r²SCAN+rVV10 single point on a slab in our DFT code, with a search for lower electronic states, 2 runs (90 to 101 atoms): 132 to 298 s each on 16 vCPUs (AMD EPYC, Intel Xeon).", "optB88-vdW single point on a slab in our DFT code, with a search for lower electronic states, 2 runs (90 to 101 atoms): 154 to 294 s each on 16 vCPUs (Intel Xeon).", "RPBE single point on a slab in our DFT code, with a search for lower electronic states, 2 runs (90 to 101 atoms): 38 to 77 s each on 16 vCPUs (AMD EPYC, Intel Xeon).", "searches for saddles and their ends with a learned potential, and not DFT (101 atoms): 29 s on one shared H100.", "rev-vdW-DF2 force constants of an adsorbate by finite differences in our DFT code, 2 runs (101 atoms): 564 to 1,405 s each on 16 vCPUs (AMD EPYC, Intel Xeon)."]}